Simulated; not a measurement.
{"formula": "MnPF", "space_group": "P-1", "property": "effective masses", "method": {"name": "r²SCAN without spin–orbit coupling or phonons, as the bare bands' conductivity masses, averaged over each edge's carriers at 300 K", "program": "The DFT code and BoltzTraP2 26.3.1", "known_error": "We have no test on magnets, whose masses depend strongly on the functional."}, "notes": ["A carrier's mass is the harmonic mean over directions.", "The distance to the next band is the least at one k-point, among the states within 0.1 eV of the edge.", "The moments are held in their order, which a real crystal may have lost at 300 K. Another order, even of nearly the same energy, can halve or double a heavy mass.", "Coordinates of k are in the reciprocal axes of the conventional cell.", "The remaining notes are on the crystal's structure and ground state.", "r²SCAN can choose the wrong magnetic order, or give one to a crystal that really has none."], "caution": "Some of these results are doubtful; see the notes after them.", "structure": {"cell": {"a": 3.79, "b": 4.452, "c": 6.075, "alpha": 101.01, "beta": 99.12, "gamma": 103.18}, "sites": [["Mn", "2i", 0.1751, 0.4382, 0.257], ["P", "2i", 0.2696, 0.9274, 0.0821], ["F", "2i", 0.2434, 0.3949, 0.6047]], "relaxed_in": "r²SCAN", "starting_structure": "a calculated one from the Alexandria database"}, "values": {"electron_mass_mₑ": 1.0, "electron_masses_by_direction_mₑ": {"at 15° from a": 0.55, "at 19° from the normal to the ac plane": 1.2, "at 7° from the normal to the ab plane": 3.6}, "electron_density_of_states_mass_mₑ": 1.3, "effective_density_of_conduction_states_at_300_K_per_cm3": 3.9e+19, "conduction_bottom_at": "Γ", "distance_to_the_next_conduction_band_of_its_spin_eV": 1.78, "hole_mass_mₑ": 0.75, "hole_masses_by_direction_mₑ": {"at 14° from a": 0.33, "at 20° from the normal to the ac plane": 1.0, "normal to the ab plane": 32}, "hole_density_of_states_mass_mₑ": 2.9, "effective_density_of_valence_states_at_300_K_per_cm3": 1.3e+20, "valence_top_at": "near k = (0.19, 0.17, −0.44)", "distance_to_the_next_valence_band_of_its_spin_eV": 1.07}, "ground_state": {"method": "r²SCAN", "program": "dft", "energy_above_hull_meV_per_atom": 202, "magnetic_order": "antiferromagnetic"}, "notes_on_the_results": {"notes": ["The gap of these bands, 0.23 eV, is well under HSE06's, 0.52, but HSE06 can overstate the gaps of such compounds, so either may be the nearer.", "The real crystal may be a metal, without these band edges.", "The remaining notes are on the crystal's structure and ground state.", "Without a U, the gap in r²SCAN of a compound with moments on an open d shell can be several times too narrow."]}, "run_times": {"this_property": ["r²SCAN single point with band energies, 6 runs (6 atoms, 448 k-points, spin-polarised): from 13 s (bands at 1 k-point) to 20 s (bands at 320 k-points) on 16 vCPUs (AMD EPYC), summing to 1.7 min.", "BoltzTraP2, band interpolation and Boltzmann transport (6 atoms, 4 bands, 770 irreducible k-points): 25 s on 4 vCPUs (AMD EPYC).", "Together these used 28 vCPU-minutes."]}}